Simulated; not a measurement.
{"formula": "InGaSe2", "space_group": "I4/mcm", "property": "Seebeck coefficient against doping and temperature", "of": {"carriers": "electrons"}, "method": {"name": "Boltzmann equation at a constant relaxation time, on r²SCAN's bands with spin–orbit coupling and without rVV10", "program": "The DFT code and BoltzTraP2 26.3.1", "known_error": "In our tests on six undoped semimetals at 300 K, it had the wrong sign in four, and missed the measured coefficients by 9 to 177 μV/K. In later tests with the DFT code on ScAs and WSi₂, whose bands overlap by over 1 eV, it had the right signs, and missed their small coefficients by up to 7 μV/K. In our tests on 18 doped crystals with gaps under 1 eV in r²SCAN, it missed 76 measured coefficients by 24 μV/K in the median, and nine in ten by under 100."}, "notes": ["BoltzTraP2 interpolated the bands from 156 k-points that symmetry leaves distinct, and misses further points near the edges by about 2 meV.", "Each mass is that of one parabolic band with as many electrons and the same conductivity or Seebeck coefficient. Those are of the electrons alone, and count the undoped crystal's own among them.", "The values without an axis are for grains of all orientations side by side.", "While one sign of carrier conducts, the coefficient depends on how the relaxation time changes with energy, and not on its length. The second set of values has scattering in proportion to the density of states, which in doped crystals missed measurements by more, nearly always falling short, and sometimes had the wrong sign. Among undoped semimetals it had the measured sign in CoSi, NbP, NbAs, TaAs and ScAs, but on r²SCAN's bands not in Fe₂VAl.", "Doping only moves the Fermi level in the static crystal's bands, which is crude at 10²¹ per cm³. Phonon drag and polarons are left out, and whether the crystal can be so doped or so heated isn't calculated.", "The remaining notes are on the crystal's structure and ground state.", "A real form can lie above another if it is made at high pressure or temperature. DFT can also misrank two forms, as r²SCAN puts rutile above anatase, and hcp Co above bcc."], "caution": "Some of these results are doubtful; see the notes after them.", "values": {"net_doping_per_cm3": [1e+18, 1e+19, 1e+20, 1e+21], "seebeck_coefficient_microvolt_per_K": {"300 K": [29, 12, -56, null], "600 K": [16, 4, -77, null], "900 K": [1, -7, -74, null]}, "seebeck_coefficient_with_scattering_by_density_of_states_microvolt_per_K": {"300 K": [-59, -64, -34, null], "600 K": [-58, -61, -61, null], "900 K": [-61, -64, -72, null]}, "seebeck_coefficient_by_axis_microvolt_per_K": {"a": {"300 K": [86, 72, -48, null], "600 K": [90, 80, -39, null], "900 K": [85, 78, -7, null]}, "c": {"300 K": [-106, -104, -62, null], "600 K": [-138, -137, -111, null], "900 K": [-152, -152, -138, null]}}, "conductivity_over_relaxation_time_1e18_per_ohm_m_s": {"300 K": [3.8, 3.7, 7.8, null], "600 K": [6.5, 6.4, 9.0, null], "900 K": [9.7, 9.7, 12, null]}, "conductivity_over_relaxation_time_by_axis_1e18_per_ohm_m_s": {"a": {"300 K": [4.0, 3.7, 5.3, null], "600 K": [6.5, 6.3, 6.3, null], "900 K": [9.4, 9.2, 8.6, null]}, "c": {"300 K": [3.4, 3.8, 13, null], "600 K": [6.3, 6.8, 14, null], "900 K": [10, 11, 18, null]}}, "undoped_seebeck_coefficient_microvolt_per_K": {"300 K": 31, "600 K": 17, "900 K": 2}, "undoped_seebeck_coefficient_with_scattering_by_density_of_states_microvolt_per_K": {"300 K": -58, "600 K": -57, "900 K": -61}, "undoped_seebeck_coefficient_by_axis_microvolt_per_K": {"a": {"300 K": 87, "600 K": 91, "900 K": 85}, "c": {"300 K": -106, "600 K": -138, "900 K": -152}}, "undoped_conductivity_over_relaxation_time_1e18_per_ohm_m_s": {"300 K": 3.8, "600 K": 6.5, "900 K": 9.7}, "undoped_conductivity_over_relaxation_time_by_axis_1e18_per_ohm_m_s": {"a": {"300 K": 4.0, "600 K": 6.6, "900 K": 9.4}, "c": {"300 K": 3.3, "600 K": 6.3, "900 K": 10}}, "undoped_carriers_of_each_sign_per_cm3": {"300 K": 2.6e+19, "600 K": 4.6e+19, "900 K": 7.2e+19}, "fermi_level_above_the_conduction_band_bottom_eV": {"300 K": [0.05, 0.05, 0.16, null], "600 K": [0.07, 0.07, 0.16, null], "900 K": [0.08, 0.09, 0.17, null]}, "conductivity_mass_in_electron_masses": {"300 K": [0.37, 0.37, 0.36, null], "600 K": [0.37, 0.37, 0.36, null], "900 K": [0.36, 0.36, 0.36, null]}, "seebeck_mass_in_electron_masses": {"300 K": [0.44, 0.43, 0.42, null], "600 K": [0.43, 0.43, 0.45, null], "900 K": [0.45, 0.45, 0.46, null]}, "highest_power_factor_over_relaxation_time_1e10_W_per_m_K2_s": {"300 K": 2.7, "600 K": 9.7, "900 K": 18}, "doping_at_that_power_factor_per_cm3": {"300 K": 3e+20, "600 K": 3e+20, "900 K": 4e+20}, "seebeck_coefficient_at_that_power_factor_microvolt_per_K": {"300 K": -37, "600 K": -65, "900 K": -79}, "overlap_of_these_bands_eV": 0.06}, "structure": {"cell": {"a": 8.016, "c": 6.296}, "sites": [["In", "4a", 0, 0, 0.25], ["Ga", "4b", 0, 0.5, 0.25], ["Se", "8h", 0.1632, 0.6632, 0]], "relaxed_in": "r²SCAN+rVV10", "starting_structure": "a calculated one from the Materials Project"}, "ground_state": {"method": "r²SCAN+rVV10", "program": "dft", "energy_above_hull_meV_per_atom": 86, "magnetic_order": "none"}, "notes_on_the_results": {"notes": ["The undoped crystal's own electrons and holes change the coefficient by 10 μV/K or more up to 10¹⁹ per cm³ at 300 K, up to 10²⁰ at 600 K and up to 10²⁰ at 900 K, and the second set's often at heavier doping and lower temperature too. Those values, of which some even have their sign reversed, hang on the overlap, and on giving electrons and holes the same relaxation time. r²SCAN can close a real gap. HSE06 gives these bands a gap of 0.10 eV.", "The bands have an overlap of 0.06 eV, against an overlap of 0.06 eV without spin–orbit coupling. A narrow gap or an overlap can change much with the method, and these results with it.", "Within 0.3 eV of their bottom, the conduction bands have minima at a point near k = (0.94, 0.03, 0) (one valley). Here k is in the reciprocal axes of the conventional cell. Valleys with a barrier of under 15 meV between them count as one.", "If the real crystal has a gap, even HSE06 may leave it too narrow or closed, since the structure was relaxed without one, which can move the bonds that set it.", "The undoped values hang on the overlap, and the coefficient above all on the assumption that electrons and holes have the same relaxation time. At 300, 600 and 900 K the two sets disagree even in its sign, so the bands alone don't settle it.", "A null Seebeck coefficient at one doping is where the Fermi level would lie over 0.5 eV beyond the overlap, which wasn't calculated.", "The highest power factor is sought among the dopings of 10¹⁷ to 10²¹ per cm³ that give the coefficient the carriers' own sign, and leave the Fermi level within 0.5 eV of the overlap. At 300, 600 and 900 K its coefficient is under 100 μV/K in size, so the carriers' own conduction of heat would leave a poor thermoelectric.", "The remaining notes are on the crystal's structure and ground state.", "Another structure of this formula, one from the Materials Project in space group I4/mcm too but with its atoms arranged differently, lies 47 meV per atom below the crystal.", "The ground state's bands, in r²SCAN+rVV10, touch or overlap only slightly, and that functional can close a real gap."]}, "run_times": {"this_property": ["r²SCAN single point, 3 runs (8 atoms): from 6 s (45 k-points) to 16 s (8×8×8 k-mesh) on 4 vCPUs (AMD EPYC), summing to 32 s.", "r²SCAN single point with band energies, 2 runs (8 atoms, 256 k-points): 11 s (bands at 146 k-points) and 13 s (bands at 350 k-points) on 16 vCPUs (AMD EPYC).", "r²SCAN single point with band energies, 2 runs (8 atoms, 256 k-points): 12 s (bands at 18 k-points) and 13 s (bands at 13 k-points) on 4 vCPUs (AMD EPYC).", "r²SCAN+SOC single point with band energies, 3 runs (8 atoms, 256 k-points): from 16 s (bands at 27 k-points) to 27 s (bands at 91 k-points) on 16 vCPUs (AMD EPYC), summing to 67 s.", "BoltzTraP2, band interpolation and Boltzmann transport (8 atoms, 3 bands, 156 irreducible k-points): 3 s on 4 vCPUs (AMD EPYC).", "BoltzTraP2, band interpolation and search for valleys (8 atoms, 3 bands, 156 irreducible k-points): 2 s on 4 vCPUs (AMD EPYC).", "Together these used 28 vCPU-minutes."]}}